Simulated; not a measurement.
{"formula": "Cs3Cu2I5", "space_group": "Pnma", "property": "relaxed structure and ground state", "method": {"name": "r²SCAN-L", "program": "VASP 6.6.1", "in_general": "The crystal is relaxed with density functional theory in VASP, a plane-wave PAW code, using r²SCAN-L, a meta-GGA functional that takes the density's Laplacian in place of the orbitals' kinetic energy, with spin. DFT starts from a learned potential's guess (PET-MAD or PET-OMat) where that lies near the starting structure, and from the starting structure too where the guess goes far. A few collinear magnetic orders are tried wherever a moment survives, and the relaxation keeps the starting symmetry unless such an order lowers it. All this is at 0 K, for perfectly ordered crystals, without zero-point energy, spin–orbit coupling, a Hubbard U or long-range dispersion forces. VASP gives the energies, forces and stresses, and our own optimiser moves the atoms and the cell, with the stress corrected for the finite cutoff. With moments it converges badly in VASP at these settings. In our tests on 16 small magnets a tenth of its runs failed, and only four crystals had a result after four or more hours on 16 CPUs. Four elements that it doesn't take here converged in it to energies that seem too low by over 0.1 eV per atom, and a compound could do the same.", "caveats": ["Spin–orbit coupling, which is left out, may narrow this gap. In our tests on 207 iodides, pooled over methods from PBE and r²SCAN to hybrids and G₀W₀, it took 0.2 eV off the gap in the median, and up to 0.5.", "In our tests this functional took one or more elements, which it isn't run on, to energies that seem too low by over 0.1 eV per atom. A compound could do the same."]}, "structure": {"cell": {"a": 10.259, "b": 11.717, "c": 14.364}, "sites": [["Cs", "4c", 0.0873, 0.25, 0.0484], ["Cs", "8d", 0.052, 0.5122, 0.3238], ["Cu", "4c", 0.2078, 0.25, 0.4543], ["Cu", "4c", 0.2403, 0.25, 0.6252], ["I", "4c", 0.1612, 0.25, 0.7915], ["I", "4c", 0.2933, 0.25, 0.2864], ["I", "4c", 0.4605, 0.25, 0.0129], ["I", "8d", 0.1955, 0.5595, 0.05]], "relaxed_in": "r²SCAN-L", "starting_structure": "a measured one from the Crystallography Open Database", "before_relaxation": {"space_group": "Pnma", "cell": {"a": 10.174, "b": 11.653, "c": 14.362}, "sites": [["Cs", "4c", 0.0948, 0.25, 0.0506], ["Cs", "8d", 0.0524, 0.5103, 0.3217], ["Cu", "4c", 0.2125, 0.25, 0.4527], ["Cu", "4c", 0.2409, 0.25, 0.6299], ["I", "4c", 0.1574, 0.25, 0.7931], ["I", "4c", 0.3012, 0.25, 0.2837], ["I", "4c", 0.4682, 0.25, 0.0108], ["I", "8d", 0.1918, 0.5609, 0.0516]]}}, "values": {"volume_Å3_per_atom": 43.16, "density_g_per_cm3": 4.46, "formation_energy_eV_per_atom": -1.123, "band_gap_eV": 2.71, "least_direct_gap_eV": 2.71, "magnetic_order": "none"}, "measured": ["Measured at an unlisted temperature: a = 10.174 Å, b = 11.653 Å and c = 14.362 Å (Jiang et al., RSC Advances, 2023; COD 7246300). The relaxed volume is 1.4% larger. In the measured cell, the relaxed fractional coordinates put every atom within 0.09 Å of its measured place. One Cu atom's nearest Cu in the measured crystal lies at 2.56 Å, and in the relaxed one those two lie 2.48 Å apart. Either the calculation or the measurement may be at fault, since published coordinates are often much less sure than the cell."], "notes_on_the_results": {"notes": ["Relaxed Cs₃Cu₂I₅: space group Pnma, 40 atoms in the primitive cell, 43.16 Å³ per atom, 4.46 g/cm³", "Neighbours: Cs1 has 8 I at 3.77 to 4.02 Å and 1 Cu at 3.89 Å [CsI₈ triangular dodecahedron]. Cs2 has 9 I at 3.89 to 4.36 Å and 2 Cu at 3.94 and 4.16 Å. Cu1 has 1 Cu at 2.48 Å and 4 I (1 at 2.57, 1 at 2.58 and 2 at 2.80 Å) [CuI₄ tetrahedron, angles 105 to 120°]. Cu2 has 1 Cu at 2.48 Å and 4 I (1 at 2.52, 2 at 2.57 and 1 at 3.49 Å) [CuI₄, with angles of 88, 106, 119 and 121°]. I1 has 1 Cu at 2.52 Å and 5 Cs (1 at 3.77, 2 at 3.91 and 2 at 4.08 Å). I2 has 1 Cu at 2.57 Å and 6 Cs at 3.84 to 4.36 Å. I3 has 2 Cu at 2.58 and 3.49 Å (45° apart) and 5 Cs (1 at 3.86, 2 at 3.89 and 2 at 3.98 Å). I4 has 2 Cu at 2.57 and 2.80 Å (55° apart) and 5 Cs at 3.79 to 4.24 Å.", "Formation energy: −1.123 eV per atom, from bcc Cs (space group Im-3m), fcc Cu (space group Fm-3m) and solid I₂ (space group Cmce).", "Magnetism: no moments survive from a start with parallel spins.", "Band gap (r²SCAN-L): 2.71 eV, direct, at Γ. Spin–orbit coupling, which is left out, may narrow this gap. In our tests on 207 iodides, pooled over methods from PBE and r²SCAN to hybrids and G₀W₀, it took 0.2 eV off the gap in the median, and up to 0.5."]}, "run_times": {"this_calculation": ["The learned potential PET-MAD, first guess at the structure, which DFT may not use (40 atoms): 18 s on 4 vCPUs (AMD EPYC).", "VASP, r²SCAN-L single point (40 atoms, 4 k-points, spin-polarised, light settings): 19 min on 16 vCPUs (Intel Xeon).", "The learned potential PET-OMat, finite-difference Hessian to precondition DFT's relaxation, 2 runs (40 atoms): 14 to 16 s each on 4 vCPUs (AMD EPYC).", "VASP, r²SCAN-L relaxation (40 atoms, 4 k-points, 10 steps): 5.4 h on 16 vCPUs (Intel Xeon).", "VASP, r²SCAN-L relaxation (40 atoms, 3×3×3 k-mesh, 3 steps): 47 min on 32 vCPUs (AMD EPYC).", "VASP, r²SCAN-L single point with band energies (40 atoms, 8 k-points, bands at 48 k-points): 3.3 h on 16 vCPUs (AMD EPYC).", "Together these used 169 vCPU-hours."]}}